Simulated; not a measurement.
{"formula": "SrCa8As6", "space_group": "R-3", "property": "phonon spectrum", "method": {"name": "harmonic phonons by finite displacements in r²SCAN+rVV10", "program": "The DFT code for the forces and phonopy 4.13 for the interpolation, with our own scripts for the force constants and sums", "known_error": "In our tests of r²SCAN on insulators without moments, the highest optical frequency at Γ, without any longitudinal shift, was typically 1.3% from the measured one (91 crystals) and the entropy at 298 K 1.2% (62), with nine in ten within about 6 and 4%, but one soft polar mode was 30% too low."}, "notes": ["The force constants are from frozen waves at 4 distinct wavevectors, on a superlattice that is at least 16 Å across.", "The LO–TO splitting is from Born charges and ε∞ found by perturbation theory with r²SCAN.", "The optical frequencies at Γ are without the shift of the longitudinal modes.", "The sums over the modes are given whether or not the crystal survives to each temperature, and leave out anharmonicity and thermal expansion.", "An instability between the calculated wavevectors could be missed, as could a weak one to a uniform strain.", "The Debye temperature is that of a Debye spectrum with the same mean frequency, and can lie far from the usual one, which rests on the sound waves.", "The dispersion's lines are in the reciprocal axes of the conventional cell, and run from Γ up to the wave that doubles the primitive cell. A point with * is interpolated, which is least sure for the lowest branches, and can make a real mode imaginary. At ζ = 0 the longitudinal modes have their shift for that direction.", "Wavevectors q are in the reciprocal axes of the conventional cell.", "The remaining notes are on the crystal's structure and ground state.", "The gap in r²SCAN+rVV10 is typically 20 to 30% too narrow, by our tests."], "values": {"has_imaginary_modes": false, "highest_frequency_cm-1": 264, "optical_frequencies_at_gamma_cm-1": [73, 73, 80, 80, 91, 92, 102, 102, 111, 111, 117, 121, 121, 126, 128, 128, 130, 140, 141, 141, 142, 144, 144, 150, 169, 169, 171, 171, 181, 195, 209, 216, 218, 218, 228, 228, 234, 237, 237, 239, 241, 241], "highest_longitudinal_frequency_at_gamma_cm-1": 264, "frequencies_at_zone_boundary_cm-1": {"q = (0, 1/2, 1)": [42, 48, 68, 69, 74, 79, 84, 86, 98, 101, 104, 106, 109, 111, 117, 119, 123, 124, 127, 129, 133, 134, 138, 140, 141, 146, 155, 173, 177, 178, 180, 181, 182, 210, 214, 217, 228, 228, 231, 235, 240, 240, 242, 248, 254], "q = (1/2, 0, 1/2)": [50, 55, 58, 62, 64, 74, 88, 94, 98, 102, 105, 106, 107, 111, 115, 116, 118, 125, 126, 128, 133, 138, 142, 142, 145, 148, 156, 165, 174, 176, 178, 181, 181, 212, 214, 218, 226, 231, 231, 232, 236, 237, 248, 256, 259], "q = (0, 0, 3/2)": [66, 66, 68, 69, 69, 72, 82, 84, 84, 90, 90, 99, 111, 111, 113, 113, 125, 129, 129, 136, 138, 144, 144, 149, 149, 149, 171, 171, 173, 173, 178, 200, 210, 213, 215, 219, 219, 226, 226, 233, 233, 233, 234, 234, 238]}, "dispersion_cm-1": {"(ζ, 0, 0)": {"ζ = 0": [0, 0, 0, 73, 73, 80, 80, 91, 92, 102, 102, 111, 112, 117, 121, 121, 126, 128, 130, 136, 140, 141, 142, 144, 144, 150, 150, 169, 169, 171, 172, 181, 195, 209, 216, 218, 228, 228, 234, 236, 237, 239, 242, 242, 264], "ζ = 3/4*": [31, 54, 64, 67, 78, 80, 85, 90, 93, 96, 97, 99, 112, 113, 118, 119, 122, 124, 127, 130, 134, 138, 139, 146, 150, 152, 158, 166, 173, 177, 178, 190, 191, 211, 215, 218, 226, 229, 231, 233, 235, 237, 238, 247, 249], "ζ = 3/2": [42, 48, 68, 69, 74, 79, 84, 86, 98, 101, 104, 106, 109, 111, 117, 119, 123, 124, 127, 129, 133, 134, 138, 140, 141, 146, 155, 173, 177, 178, 180, 181, 182, 210, 214, 217, 228, 228, 231, 235, 240, 240, 242, 248, 254]}, "(ζ, ζ, 0)": {"ζ = 0": [0, 0, 0, 73, 73, 80, 80, 91, 92, 102, 102, 111, 112, 117, 121, 121, 126, 128, 130, 136, 140, 141, 142, 144, 144, 150, 150, 169, 169, 171, 172, 181, 195, 209, 216, 218, 228, 228, 234, 236, 237, 239, 242, 242, 264], "ζ = 1/3*": [46, 53, 60, 63, 74, 77, 84, 91, 95, 99, 105, 108, 110, 113, 114, 118, 118, 125, 126, 128, 132, 137, 140, 145, 146, 148, 150, 171, 174, 175, 178, 181, 183, 212, 214, 218, 228, 229, 230, 233, 235, 240, 249, 250, 259], "ζ = 1/2": [42, 48, 68, 69, 74, 79, 84, 86, 98, 101, 104, 106, 109, 111, 117, 119, 123, 124, 127, 129, 133, 134, 138, 140, 141, 146, 155, 173, 177, 178, 180, 181, 182, 210, 214, 217, 228, 228, 231, 235, 240, 240, 242, 248, 254]}, "(0, 0, ζ)": {"ζ = 0": [0, 0, 0, 73, 73, 80, 80, 91, 92, 102, 102, 111, 111, 117, 121, 121, 126, 128, 128, 135, 140, 141, 141, 144, 144, 150, 169, 169, 171, 171, 181, 192, 208, 212, 216, 218, 218, 228, 228, 234, 237, 237, 239, 242, 242], "ζ = 3/4*": [36, 36, 39, 72, 72, 72, 89, 89, 94, 94, 101, 109, 109, 114, 119, 119, 124, 129, 129, 131, 139, 139, 139, 148, 148, 149, 170, 170, 174, 174, 179, 197, 209, 212, 216, 219, 219, 226, 226, 231, 231, 233, 239, 241, 241], "ζ = 3/2": [66, 66, 68, 69, 69, 72, 82, 84, 84, 90, 90, 99, 111, 111, 113, 113, 125, 129, 129, 136, 138, 144, 144, 149, 149, 149, 171, 171, 173, 173, 178, 200, 210, 213, 215, 219, 219, 226, 226, 233, 233, 233, 234, 234, 238]}}, "density_of_states": {"bin_width_cm-1": 20, "percent_of_modes": [0, 2, 4, 8, 9, 14, 14, 10, 9, 4, 7, 13, 7, 0]}, "mean_frequency_cm-1": 150, "mean_frequency_by_element_cm-1": {"Sr": 106, "Ca": 170, "As": 131}, "debye_temperature_of_the_mean_frequency_K": 288, "widest_gap_cm-1": 0, "zero_point_energy_meV_per_atom": 27.9, "vibrational_free_energy_meV_per_atom": {"50 K": 27, "100 K": 23, "200 K": 2, "298 K": -30, "600 K": -172, "1000 K": -420}, "vibrational_entropy_J_per_K_mol_atoms": {"50 K": 4.0, "100 K": 12.8, "200 K": 26.8, "298 K": 36.0, "600 K": 53.0, "1000 K": 65.6}, "isochoric_heat_capacity_J_per_K_mol_atoms": {"50 K": 8.2, "100 K": 17.0, "200 K": 22.4, "298 K": 23.7, "600 K": 24.6, "1000 K": 24.8}, "isochoric_specific_heat_at_298_K_J_per_g_K": 0.415, "mean_on_site_force_constant_N_per_m": {"Sr": 65, "Ca": 77, "As": 89}, "rms_displacement_along_one_axis_at_298_K_Å": {"Sr": 0.111, "Ca": 0.117, "As": 0.106}, "rms_displacement_along_one_axis_at_0_K_Å": {"Sr": 0.046, "Ca": 0.055, "As": 0.046}, "rms_displacement_by_axis_at_298_K_Å": {"Sr": {"c": 0.103, "perpendicular to c": 0.115}, "Ca": {"c": 0.128, "perpendicular to c": 0.111}, "As": {"c": 0.117, "perpendicular to c": 0.1}}}, "structure": {"cell": {"a": 8.282, "c": 21.805}, "sites": [["Sr", "3a", 0, 0, 0], ["Ca", "6c", 0, 0, 0.333], ["Ca", "18f", 0.0006, 0.335, 0.7816], ["As", "18f", 0.0008, 0.3375, 0.9224]], "relaxed_in": "r²SCAN+rVV10", "starting_structure": "a calculated one from the Alexandria database"}, "ground_state": {"method": "r²SCAN+rVV10", "program": "dft", "energy_above_hull_meV_per_atom": 20, "magnetic_order": "none"}, "notes_on_the_results": {"notes": ["The zone's boundary is listed only where a wave doubles the cell. The softest mode there has 43% of its kinetic energy on As, 37% on Ca and 20% on Sr.", "The spectrum has no gap wider than 6 cm⁻¹."]}, "run_times": {"this_property": ["r²SCAN+rVV10 single point (15 atoms, 4×4×4 k-mesh): 26 s on 4 vCPUs (AMD EPYC).", "r²SCAN+rVV10 single point, 72 runs: from 15 s (15 atoms, 4×4×4 k-mesh) to 47 s (30 atoms, 32 k-points) on 16 vCPUs, summing to 39 min.", "r²SCAN DFPT permittivity and Born charges with their ground state (15 atoms, 50 k-points, further k-points of its own for the field's response): 25 s on 16 vCPUs (AMD EPYC).", "phonopy, phonon spectrum and thermal properties from given force constants (15 atoms): 11 s on 4 vCPUs (Intel Xeon).", "phonopy, phonon density of states from given force constants (15 atoms): 5 s on 4 vCPUs (Intel Xeon).", "phonopy, phonon dispersion from given force constants (15 atoms): 1 s on 4 vCPUs (Intel Xeon).", "Together these used 11 vCPU-hours."]}}